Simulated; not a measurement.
{"material": "amorphous Hf₂La₂O₇ on 4H-SiC", "family": "amorphous insulators on GaN and silicon carbide", "design": {"channel": "4H-SiC", "host": "Hf", "guest": "La", "share": 0.5, "nitrogen": 0}, "what": "one cell of amorphous Hf₂La₂O₇", "formula": "Hf18La18O63", "method": "Quenched from the melt with the learned potential PET-MAD, which also gave the vibrations, and relaxed with its cell in r²SCAN (our DFT code). The gap with vibrations is from one snapshot, so its difference from the gap at rest is noisy. A gap is at Γ. It passes over one filled level for every 20 anions, and up to as many empty ones that are spread over fewer than ten atoms. The optical permittivity is from r²SCAN in VASP.", "check_against_measurements": {"summary": "Barriers for holes were compared with 18 photoemission values from three groups, mostly of simple oxides on GaN. A change of insulator within one group's values was 0.63 eV off, against 1.03 eV for predicting no change, but among the metal oxides alone it was hardly better than predicting no change. Barriers for electrons failed the same check (1.6 eV off, no better than no change), and oxynitrides, the interface's own dipole and the other properties are unchecked.", "properties": {"barrier for holes": {"bar": "missed, with an error in a change of 0.63 eV, where 0.5 was allowed and predicting no change gives 1.03", "least_change_taken_as_resolved": "0.65 eV"}}, "failed": {"barrier for electrons": "an error in a change of 1.63 eV, against a bar of 0.50 and 1.60 for predicting no change"}}, "known_limit": "Against 12 measured cases on GaN and SiC, ten of this method's conduction edges were within about 0.8 eV, as often high as low. MgO's was about 3 eV too low, and that of an oxide of Al and Ti 1.5 eV too high. So a change in the barrier for electrons between insulators was no better than predicting none.", "caveats": ["By our own rule, a cell is partly crystallised if its cations' strongest Bragg peak is over half a perfect crystal's. Glassy ones have 0.15 to 0.4 of it, and some lie between.", "The hybrid's gaps of these glasses can miss those of real films by about 2 eV either way. Silica's is 9.9 eV against a measured 8.9 (Afanas'ev and Stesmans, 2000), and MgO's barriers on GaN are 2.3 eV for holes and 0.1 for electrons, against a measured 1.2 and 2.8 (Supardan and colleagues, 2019)."], "quench_ps": 13.8, "partly_crystallised": false, "density_g_cm3": 7.399, "optical_permittivity_zz": 4.14, "gap_ev": {"r2scan": 4.279, "hse06": 5.334, "dielectric_dependent_pbe0": 6.002, "dielectric_dependent_pbe0_with_vibrations": 5.885}, "cations": {"Hf": {"anions_around": 6.0, "median_bond_angstrom": 2.093}, "La": {"anions_around": 6.944, "median_bond_angstrom": 2.468}}, "largest_force_left_ev_angstrom": 0.045, "structure_from_learned_potential": {"lattice_angstrom": [[11.434, 0.0, 0.0], [0.0, 11.434, 0.0], [0.0, 0.0, 11.434]], "sites_fractional": [["O", 0.5517, 0.6814, 0.2571], ["Hf", 0.0323, 0.0936, 0.8855], ["Hf", 0.2126, 0.7417, 0.2039], ["O", 0.6955, 0.4787, 0.3364], ["O", 0.7421, 0.935, 0.0244], ["O", 0.522, 0.2966, 0.335], ["O", 0.6973, 0.9067, 0.7712], ["Hf", 0.6569, 0.1566, 0.4935], ["O", 0.4755, 0.3654, 0.848], ["O", 0.6663, 0.9783, 0.5273], ["La", 0.9575, 0.6398, 0.6158], ["O", 0.8848, 0.0386, 0.8028], ["O", 0.9284, 0.0079, 0.5086], ["O", 0.1494, 0.0497, 0.4599], ["O", 0.3669, 0.9145, 0.861], ["Hf", 0.2958, 0.9817, 0.3555], ["O", 0.83, 0.6785, 0.0289], ["O", 0.8165, 0.6945, 0.756], ["La", 0.7729, 0.5473, 0.8719], ["O", 0.4043, 0.4755, 0.0472], ["O", 0.2152, 0.5794, 0.486], ["Hf", 0.8019, 0.9675, 0.6436], ["O", 0.8223, 0.2337, 0.4277], ["O", 0.6521, 0.1965, 0.1075], ["La", 0.6645, 0.7588, 0.1071], ["O", 0.3235, 0.412, 0.325], ["O", 0.1605, 0.644, 0.6836], ["O", 0.3014, 0.7802, 0.3508], ["La", 0.2188, 0.7525, 0.8564], ["La", 0.3154, 0.3042, 0.9635], ["Hf", 0.9979, 0.1618, 0.4295], ["La", 0.5805, 0.8479, 0.391], ["O", 0.4309, 0.4136, 0.5811], ["O", 0.187, 0.9323, 0.2265], ["O", 0.38, 0.9155, 0.4997], ["O", 0.4815, 0.1724, 0.5398], ["O", 0.6314, 0.0813, 0.3272], ["Hf", 0.4918, 0.531, 0.9074], ["O", 0.1693, 0.14, 0.9971], ["O", 0.14, 0.3907, 0.0302], ["O", 0.6467, 0.3171, 0.5979], ["La", 0.3709, 0.02, 0.6915], ["Hf", 0.2645, 0.7544, 0.5238], ["O", 0.5308, 0.1267, 0.7752], ["La", 0.5081, 0.4872, 0.2224], ["La", 0.3031, 0.9837, 0.0425], ["Hf", 0.1565, 0.2615, 0.6807], ["O", 0.3983, 0.6672, 0.5976], ["La", 0.9789, 0.5705, 0.1318], ["La", 0.975, 0.8787, 0.3244], ["O", 0.9451, 0.4883, 0.7493], ["Hf", 0.3744, 0.2948, 0.4452], ["O", 0.1332, 0.0807, 0.7195], ["O", 0.4084, 0.1663, 0.0802], ["La", 0.7843, 0.0562, 0.1853], ["La", 0.6908, 0.0894, 0.8859], ["O", 0.9807, 0.5223, 0.3495], ["O", 0.5845, 0.6812, 0.9323], ["O", 0.9705, 0.0808, 0.271], ["O", 0.0663, 0.3027, 0.3417], ["La", 0.5741, 0.75, 0.73], ["Hf", 0.8455, 0.4077, 0.3688], ["O", 0.9507, 0.8559, 0.6776], ["La", 0.8891, 0.8337, 0.8934], ["O", 0.4355, 0.977, 0.2378], ["Hf", 0.1584, 0.4645, 0.3687], ["O", 0.6447, 0.7242, 0.5411], ["La", 0.6201, 0.5223, 0.5321], ["Hf", 0.759, 0.3305, 0.0472], ["O", 0.3261, 0.2207, 0.7155], ["Hf", 0.2925, 0.5252, 0.6511], ["Hf", 0.0799, 0.9485, 0.604], ["Hf", 0.4965, 0.1515, 0.2308], ["O", 0.3387, 0.1549, 0.3368], ["O", 0.7557, 0.1337, 0.6464], ["O", 0.0678, 0.6187, 0.9361], ["O", 0.0381, 0.7567, 0.1836], ["Hf", 0.0594, 0.4519, 0.8818], ["O", 0.2249, 0.866, 0.6624], ["O", 0.177, 0.5703, 0.2272], ["La", 0.8449, 0.3138, 0.6831], ["O", 0.0109, 0.2462, 0.582], ["O", 0.0888, 0.807, 0.4837], ["O", 0.2887, 0.7731, 0.0568], ["O", 0.2028, 0.4154, 0.7699], ["Hf", 0.5033, 0.2811, 0.6992], ["O", 0.7684, 0.8643, 0.2748], ["O", 0.605, 0.5423, 0.7459], ["O", 0.9081, 0.4281, 0.9846], ["O", 0.038, 0.2682, 0.8189], ["O", 0.9124, 0.1474, 0.0205], ["O", 0.7422, 0.2928, 0.8745], ["O", 0.8281, 0.4741, 0.5381], ["La", 0.0484, 0.2418, 0.139], ["O", 0.6497, 0.4644, 0.045], ["O", 0.8626, 0.3457, 0.1956], ["O", 0.0782, 0.923, 0.9151], ["O", 0.3615, 0.5939, 0.8124], ["O", 0.2182, 0.3509, 0.5305]]}, "structure_after_r2scan": {"lattice_angstrom": [[11.285, -0.059, 0.298], [-0.059, 11.682, -0.079], [0.298, -0.079, 11.45]], "sites_fractional": [["O", 0.5607, 0.6813, 0.267], ["Hf", 0.0314, 0.094, 0.883], ["Hf", 0.2181, 0.7428, 0.2016], ["O", 0.6961, 0.4711, 0.3466], ["O", 0.7336, 0.941, 0.0253], ["O", 0.5192, 0.3003, 0.3185], ["O", 0.6906, 0.9085, 0.7759], ["Hf", 0.6615, 0.1539, 0.4976], ["O", 0.4657, 0.3751, 0.8379], ["O", 0.6673, 0.9806, 0.5313], ["La", 0.9509, 0.6392, 0.6241], ["O", 0.881, 0.0413, 0.8053], ["O", 0.9296, 0.0103, 0.5125], ["O", 0.1516, 0.0442, 0.4576], ["O", 0.3731, 0.9104, 0.8505], ["Hf", 0.3045, 0.9776, 0.3527], ["O", 0.8228, 0.6848, 0.0345], ["O", 0.811, 0.6929, 0.7696], ["La", 0.7647, 0.5454, 0.8886], ["O", 0.4067, 0.4725, 0.046], ["O", 0.2068, 0.5798, 0.4788], ["Hf", 0.799, 0.9733, 0.6472], ["O", 0.8284, 0.231, 0.4377], ["O", 0.6526, 0.185, 0.1024], ["La", 0.6521, 0.7696, 0.1094], ["O", 0.3242, 0.4097, 0.3184], ["O", 0.1569, 0.6477, 0.6775], ["O", 0.3042, 0.7811, 0.3472], ["La", 0.212, 0.7553, 0.8524], ["La", 0.3223, 0.2984, 0.9685], ["Hf", 0.0054, 0.1604, 0.4296], ["La", 0.5873, 0.8397, 0.4032], ["O", 0.4332, 0.4143, 0.575], ["O", 0.1949, 0.9298, 0.2259], ["O", 0.3854, 0.9144, 0.4952], ["O", 0.4831, 0.1776, 0.5353], ["O", 0.6345, 0.092, 0.3307], ["Hf", 0.4717, 0.538, 0.8968], ["O", 0.1715, 0.1351, 0.9909], ["O", 0.1427, 0.386, 0.0254], ["O", 0.6492, 0.3178, 0.5973], ["La", 0.3691, 0.0215, 0.6875], ["Hf", 0.2628, 0.7525, 0.5206], ["O", 0.5199, 0.1373, 0.7797], ["La", 0.515, 0.4876, 0.2188], ["La", 0.3039, 0.9834, 0.0393], ["Hf", 0.1562, 0.2639, 0.6798], ["O", 0.3976, 0.6617, 0.581], ["La", 0.9768, 0.5804, 0.1313], ["La", 0.9784, 0.884, 0.328], ["O", 0.9406, 0.4865, 0.7588], ["Hf", 0.3765, 0.2963, 0.4367], ["O", 0.1321, 0.081, 0.715], ["O", 0.4077, 0.1618, 0.081], ["La", 0.7882, 0.0556, 0.1858], ["La", 0.6798, 0.0962, 0.8878], ["O", 0.9798, 0.5092, 0.3318], ["O", 0.5759, 0.6729, 0.9438], ["O", 0.9762, 0.0805, 0.2719], ["O", 0.0755, 0.2986, 0.3421], ["La", 0.575, 0.7515, 0.7395], ["Hf", 0.8451, 0.3992, 0.3712], ["O", 0.9414, 0.8577, 0.6765], ["La", 0.8778, 0.8404, 0.8927], ["O", 0.4456, 0.9771, 0.2303], ["Hf", 0.1598, 0.4669, 0.3589], ["O", 0.6561, 0.7262, 0.5507], ["La", 0.6217, 0.5253, 0.5374], ["Hf", 0.7688, 0.3197, 0.0518], ["O", 0.3222, 0.2201, 0.7095], ["Hf", 0.2853, 0.5239, 0.6352], ["Hf", 0.0787, 0.9474, 0.6031], ["Hf", 0.5025, 0.1505, 0.226], ["O", 0.3433, 0.1504, 0.3424], ["O", 0.7489, 0.1346, 0.6567], ["O", 0.0736, 0.6125, 0.9382], ["O", 0.0426, 0.7572, 0.189], ["Hf", 0.0599, 0.4491, 0.8832], ["O", 0.2221, 0.8661, 0.6591], ["O", 0.1845, 0.5747, 0.2231], ["La", 0.8437, 0.3149, 0.6826], ["O", 0.0143, 0.2423, 0.583], ["O", 0.0869, 0.8069, 0.4838], ["O", 0.2921, 0.7752, 0.0496], ["O", 0.2014, 0.4193, 0.762], ["Hf", 0.4967, 0.2831, 0.6936], ["O", 0.7706, 0.8692, 0.2762], ["O", 0.6037, 0.5464, 0.751], ["O", 0.9091, 0.4298, 0.9956], ["O", 0.038, 0.2682, 0.8217], ["O", 0.9118, 0.153, 0.0209], ["O", 0.7455, 0.2931, 0.878], ["O", 0.8356, 0.4756, 0.539], ["La", 0.0501, 0.243, 0.1396], ["O", 0.6636, 0.451, 0.068], ["O", 0.8586, 0.3202, 0.2047], ["O", 0.0706, 0.9249, 0.911], ["O", 0.3528, 0.6038, 0.8024], ["O", 0.2196, 0.3598, 0.5312]]}, "run_times": ["r²SCAN and HSE06 on the channel's crystal in our DFT code (8 atoms): 8 s on 16 vCPUs (Intel Xeon).", "melt, quench and vibrations of the glass with PET-MAD, 6 runs (99 atoms): 818 to 2,254 s each on 4 vCPUs (AMD EPYC, Intel Xeon).", "r²SCAN relaxation of the glass in our DFT code, 6 runs (99 atoms): 129 to 934 s each on 16 vCPUs (AMD EPYC, Intel Xeon).", "levels of the glass in our DFT code, once with HSE06 and twice with dielectric-dependent PBE0, 6 runs (99 atoms): 466 to 1,230 s each on 16 vCPUs (AMD EPYC, Intel Xeon).", "melt and quench of the insulator on the channel with PET-MAD, 10 runs (268 atoms): 567 to 1,858 s each on 16 vCPUs (AMD EPYC, Intel Xeon).", "r²SCAN relaxation of the stack in our DFT code, 10 runs (364 atoms): 276 to 1,226 s each on 16 vCPUs (AMD EPYC, Intel Xeon)."]}